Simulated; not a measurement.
{"formula": "PdAu3In", "space_group": "Cmcm", "property": "electric field gradients and quadrupole couplings", "method": {"name": "r²SCAN", "program": "our DFT code", "known_error": "These runs use's own PAW data, which differ from the ground state's."}, "notes": ["The gradients are for atoms at rest. Vzz is the tensor's principal value of largest size. A coupling is the size of eQVzz/h, for the isotope's tabulated quadrupole moment Q (Stone, IAEA, INDC(NDS)-0833, 2021). A site's number counts its element's sites in the structure's order.", "Spin–orbit coupling is left out, which can move the gradients at and beside Au and In. In our tests it moved some heavy elements' by next to nothing, and Bi's in Bi₂Se₃ by over half."], "caution": "Some of these results are doubtful; see the notes after them.", "values": {"sites": {"Pd": {"Vzz_1e21_V_per_m2": -6.92, "asymmetry": 0.11, "isotope": "105Pd", "quadrupole_coupling_size_MHz": 110, "highest_NQR_line_MHz": 33.0}, "Au1": {"Vzz_1e21_V_per_m2": -8.98, "asymmetry": 0.38, "Vzz_axis": "along a", "isotope": "197Au", "quadrupole_coupling_size_MHz": 119, "highest_NQR_line_MHz": 60.7}, "Au2": {"Vzz_1e21_V_per_m2": 2.65, "asymmetry": 0.19, "Vzz_axis": "along b", "isotope": "197Au", "quadrupole_coupling_size_MHz": 35.0, "highest_NQR_line_MHz": 17.6}, "Au3": {"Vzz_1e21_V_per_m2": -5.94, "asymmetry": 0.65, "Vzz_axis": "along c", "isotope": "197Au", "quadrupole_coupling_size_MHz": 78.6, "highest_NQR_line_MHz": 41.9}, "In": {"Vzz_1e21_V_per_m2": 2.92, "asymmetry": 0.06, "isotope": "115In", "quadrupole_coupling_size_MHz": 54.4, "highest_NQR_line_MHz": 9.07}}}, "structure": {"cell": {"a": 4.116, "b": 21.665, "c": 3.929}, "sites": [["Pd", "4c", 0, 0.1471, 0.25], ["Au", "4c", 0, 0.5527, 0.25], ["Au", "4c", 0, 0.751, 0.25], ["Au", "4c", 0, 0.9515, 0.25], ["In", "4c", 0, 0.3483, 0.25]], "relaxed_in": "r²SCAN", "starting_structure": "a calculated one from the Alexandria database"}, "ground_state": {"method": "r²SCAN", "program": "our DFT code", "energy_above_hull_meV_per_atom": 0, "magnetic_order": "none"}, "notes_on_the_results": {"notes": ["At Au2, a coarser mesh of k-points changes the gradient by 8%.", "At Au3, a coarser mesh of k-points changes the gradient by 7%.", "By Löwdin's projections in our DFT code, Au1's d orbitals hold 9.74 electrons, and dxy + dx²−y² − (dxz + dyz)/2 − dz² is −0.01, with z along the axis of Vzz; Au2's d orbitals hold 9.70 electrons, and dxy + dx²−y² − (dxz + dyz)/2 − dz² is +0.01, with z along the axis of Vzz; Au3's d orbitals hold 9.73 electrons, and dxy + dx²−y² − (dxz + dyz)/2 − dz² is 0.00, with z along the axis of Vzz. These counts move charge from anions to cations, so they compare only between sites with like neighbours, and to about 0.03 electron. A positive imbalance makes Vzz more positive, but uneven p orbitals, which aren't counted, often outweigh it.", "The gradient at Pd is what is left of large parts that cancel. In our repeats of gradients over 0.3 × 10²¹ V/m² that passed our other checks, our DFT code's and VASP's sizes differed by over a quarter at 3 of 36 sites of Pd.", "The gradient at Au1, Au2 and Au3 is less sure than the known error says. Those of linear gold(I) were 11 to 38% too small, and those of square-planar gold(III) up to 1.9 mm/s off, most of all where the measured one is near zero.", "At Pd and In, a coarser mesh of k-points may change the gradient by up to a quarter, or by 0.04 × 10²¹ V/m² where it is small."]}, "run_times": {"this_property": ["Our DFT code, r²SCAN single point with electric field gradients (10 atoms, 2,340 k-points): 96 s on 16 vCPUs (Intel Xeon).", "Our DFT code, r²SCAN single point with electric field gradients on a coarser k-mesh as a check (10 atoms, 1,024 k-points): 60 s on 4 vCPUs (Intel Xeon).", "Our DFT code, r²SCAN single point (10 atoms, 528 k-points): 48 s on 4 vCPUs (AMD EPYC).", "Together these used 33 vCPU-minutes."]}}